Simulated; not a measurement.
{"formula": "Pd2SnBi", "space_group": "Pmmn", "property": "Mössbauer parameters", "of": {"nucleus": "119Sn"}, "method": {"name": "r²SCAN", "program": "dft", "known_error": "In our tests its isomer shifts missed 27 measured ones by 0.12 mm/s on average, and its splittings were typically a quarter off, and too large for tin(II)."}, "notes": ["The parameters are for atoms at rest. Velocities are for the γ ray of 23.87 keV. The splitting has the sign of eQVzz, for the excited level's tabulated quadrupole moment Q of −132 mb (Stone, IAEA, INDC(NDS)-0833, 2021).", "The isomer shift is against CaSnO₃ or SnO₂, from the density at the nucleus by a straight line that is fitted to the measured shifts of 27 sites. How well it ranks similar crystals hasn't been tested.", "Spin–orbit coupling is left out, which can move the gradients at and beside Sn and Bi. In our tests it moved some heavy elements' by next to nothing, and Bi's in Bi₂Se₃ by over half."], "values": {"sites": {"Sn": {"isomer_shift_mm_per_s": 1.95, "quadrupole_splitting_mm_per_s": -0.55, "Vzz_1e21_V_per_m2": 6.39, "asymmetry": 0.48, "Vzz_axis": "along b"}}}, "structure": {"origin_choice": 2, "cell": {"a": 4.168, "b": 5.649, "c": 7.249}, "sites": [["Pd", "4e", 0.25, 0.5029, 0.2348], ["Sn", "2a", 0.25, 0.25, 0.9175], ["Bi", "2b", 0.25, 0.75, 0.5841]], "relaxed_in": "r²SCAN", "starting_structure": "a calculated one from the Alexandria database"}, "ground_state": {"method": "r²SCAN", "program": "dft", "energy_above_hull_meV_per_atom": 13, "magnetic_order": "none"}, "notes_on_the_results": {"notes": ["By Löwdin's projections, Sn's valence shell holds 1.49 s and 2.52 p electrons, of which the p orbital along the axis of Vzz holds 0.80 electrons, and the two across it 0.86 each on average. These counts move charge from anions to cations, so they compare only between sites with like neighbours, and to about 0.03 electron. In our tests an imbalance of under 0.2 electron followed the gradient poorly. In a few test crystals an s electron was worth about +3.6 mm/s of shift, and a p electron −0.4."]}, "run_times": {"this_property": ["r²SCAN single point with electric field gradients, 2 runs (8 atoms): 13 s (1,056 k-points) and 23 s (2,240 k-points) on 16 vCPUs (AMD EPYC).", "r²SCAN single point (8 atoms, 540 k-points): 34 s on 4 vCPUs (AMD EPYC).", "Together these used 12 vCPU-minutes."]}}